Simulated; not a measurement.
{"formula": "C10H13ClN2O4S", "space_group": "C2/m", "property": "relaxed structure and formation energy", "method": {"name": "r²SCAN+rVV10", "program": "dft", "known_error": "On molecular and organic crystals with hydrogen in our tests, none with a Hubbard U, it put 14 formation energies 0.1 eV per atom below their measured enthalpies, and made volumes 5% too small, on average. Its competing phases and elements may have used any of our builds. Put on one zero, their energies agreed within 0.13 meV per atom in nine of ten, but about one magnetic run in fifty ended in another state."}, "notes": ["The hull is built from a list of measured and predicted phases of these elements, in the same method. Most of those were relaxed by a learned potential and then loosely by DFT, which in a few left the potential's cell as it was.", "The formation energy leaves out zero-point energy, which matters with so much hydrogen, and in our tests those of compounds rich in N–H bonds lay 0.06 to 0.19 eV per atom below their measured enthalpies.", "The cohesive energy is relative to free atoms, and not to free molecules.", "An organic compound can lie far above the hull and still keep, since its bonds change only over high barriers.", "The groups are judged by their atoms' distances, and leave out bonds to metals.", "A label such as C1 counts that element's sites, in the structure's order.", "The formation energy is relative to graphite, H₂ molecules, O₂ molecules, N₂ molecules, orthorhombic S₈ and Cl₂ molecules.", "Our list of phases has no other structure of this formula, so none was compared.", "In a crystal of molecules, the gap in r²SCAN+rVV10 was typically 35 to 45% narrower than by G₀W₀ in our tests."], "caution": "Some of these results are doubtful; see the notes after them.", "structure": {"cell": {"a": 16.165, "b": 6.643, "c": 12.29, "beta": 109.02}, "sites": [["C", "4i", 0.1256, 0, 0.4266], ["C", "4i", 0.1629, 0, 0.3402], ["C", "4i", 0.1808, 0, 0.5402], ["C", "4i", 0.2535, 0, 0.3656], ["C", "4i", 0.2718, 0, 0.5685], ["C", "4i", 0.3076, 0, 0.479], ["C", "4i", 0.2967, 0, 0.7719], ["C", "4i", 0.3387, 0, 0.9792], ["C", "8j", 0.1237, 0.309, 0.9574], ["H", "4i", 0.0553, 0, 0.4068], ["H", "4i", 0.2819, 0, 0.297], ["H", "4i", 0.2676, 0, 0.9546], ["H", "4i", 0.378, 0, 0.4991], ["H", "4i", 0.3938, 0, 0.6971], ["H", "8j", 0.026, 0.3833, 0.6861], ["H", "8j", 0.0525, 0.307, 0.9345], ["H", "8j", 0.1398, 0.2989, 0.878], ["H", "8j", 0.1508, 0.1775, 1.0102], ["O", "4i", 0.3604, 0, 0.8714], ["O", "4i", 0.4976, 0, 0.7056], ["O", "8j", 0.0842, 0.183, 0.6419], ["N", "4i", 0.2146, 0, 0.7667], ["N", "4i", 0.3264, 0, 0.6817], ["S", "4i", 0.1345, 0, 0.65], ["Cl", "4i", 0.0951, 0, 0.198]], "relaxed_in": "r²SCAN+rVV10", "before_relaxation": {"source": "a measured one from the Crystallography Open Database", "space_group": "C2/m", "cell": {"a": 16.635, "b": 6.815, "c": 12.28, "beta": 107.92}, "sites": [["C", "4i", 0.1244, 0, 0.4366], ["C", "4i", 0.1563, 0, 0.3464], ["C", "4i", 0.1804, 0, 0.5467], ["C", "4i", 0.2435, 0, 0.3644], ["C", "4i", 0.2674, 0, 0.5671], ["C", "4i", 0.2982, 0, 0.4729], ["C", "4i", 0.2984, 0, 0.7716], ["C", "4i", 0.3459, 0, 0.9783], ["C", "8j", 0.1133, 0.3191, 0.9603], ["H", "4i", 0.0663, 0, 0.4243], ["H", "4i", 0.2642, 0, 0.3022], ["H", "4i", 0.285, 0, 0.9678], ["H", "4i", 0.3562, 0, 0.4845], ["H", "4i", 0.374, 0, 0.686], ["H", "8j", 0.014, 0.413, 0.668], ["H", "8j", 0.0552, 0.3154, 0.9581], ["H", "8j", 0.1166, 0.3203, 0.8836], ["H", "8j", 0.142, 0.2053, 0.9998], ["O", "4i", 0.3623, 0, 0.8667], ["O", "4i", 0.4876, 0, 0.6665], ["O", "8j", 0.0942, 0.1766, 0.6604], ["N", "4i", 0.2215, 0, 0.7741], ["N", "4i", 0.3233, 0, 0.6777], ["S", "4i", 0.1408, 0, 0.6634], ["Cl", "4i", 0.0875, 0, 0.208]]}}, "values": {"formation_energy_eV_per_atom": -0.339, "energy_above_hull_meV_per_atom": 241, "cohesive_energy_eV_per_atom": 4.62, "band_gap_eV": 3.3, "gap_is_direct": true, "least_direct_gap_eV": 3.3, "density_g_per_cm3": 1.56, "volume_Å3_per_atom": 10.06, "magnetic_order": "none", "covalent_groups_of_non_metals_per_formula_unit": {"C10H11ClN2O3S": 1, "H2O": 1}, "dimensions_of_bonding": 0, "is_polar": false, "nearest_neighbours_Å": {"H–O": 0.97, "H–N": 1.04, "C–H": 1.08, "C–N": 1.31, "C–O": 1.32, "C–C": 1.38, "O–S": 1.45, "C–Cl": 1.73}, "neighbours": {"C1, C4 and C6": "1 H at 1.08 Å and 2 C at 1.38 to 1.40 Å (C–C–C 118 to 120°)", "C2": "2 C at 1.38 and 1.39 Å (121° apart) and 1 Cl at 1.73 Å", "C3": "2 C at 1.39 and 1.40 Å (122° apart) and 1 S at 1.74 Å", "C5": "1 N at 1.38 Å and 2 C at 1.40 Å", "C7": "2 N at 1.31 and 1.34 Å and 1 O at 1.32 Å", "C8": "1 H at 1.09 Å, 1 O at 1.48 Å and 2 C at 1.51 Å", "C9": "3 H at 1.09 Å and 1 C at 1.51 Å", "H1, H2, H3, H4, H7, H8 and H9": "1 C at 1.08 to 1.09 Å", "H5": "1 N at 1.04 Å, facing 1 O at 1.65 Å (N–H···O 174°)", "H6": "1 O at 0.97 Å, facing 1 O at 1.81 Å (O–H···O 174°)", "O1": "2 C at 1.32 and 1.48 Å (119° apart)", "O2": "2 H at 0.97 Å (106° apart)", "O3": "1 S at 1.45 Å", "N1": "1 C at 1.31 Å and 1 S at 1.59 Å (C–N–S 124°)", "N2": "1 H at 1.04 Å and 2 C at 1.34 and 1.38 Å (C–N–C 123°)", "S": "2 O at 1.45 Å, 1 N at 1.59 Å and 1 C at 1.74 Å", "Cl": "1 C at 1.73 Å"}, "lowest_mixture_of_other_formulas": [{"formula": "C", "share_of_atoms": 0.323}, {"formula": "H2O", "space_group": "R-3", "share_of_atoms": 0.242, "formation_energy_eV_per_atom": -1.067, "structure_is_from": "the Materials Project"}, {"formula": "NH4Cl", "space_group": "P-43m", "share_of_atoms": 0.194, "formation_energy_eV_per_atom": -0.706, "structure_is_from": "the Materials Project"}, {"formula": "(NH4)2SO4", "space_group": "Pna2_1", "share_of_atoms": 0.181, "formation_energy_eV_per_atom": -0.92, "structure_is_from": "the Materials Project"}, {"formula": "(NH4)2S5", "space_group": "P2_1/c", "share_of_atoms": 0.06, "formation_energy_eV_per_atom": -0.3, "structure_is_from": "the Materials Project"}], "energy_above_that_mixture_meV_per_atom": 241}, "measured": ["The calculation began from the structure of COD 8101863 (Dupont et al., Zeitschrift für Kristallographie - New Crystal Structures 220, 565, 2005)."], "notes_on_the_results": {"notes": ["DFT reaches this structure both by itself and after a learned potential has taken the relaxation's first steps. No distortion of lower symmetry was looked for, except any that an order of spins or orbitals brings, so the crystal may be unstable against one.", "The crystal's relaxation moved far from the starting structure.", "Its volume ends 6% smaller than in the measured structure from which it began. The calculation leaves out thermal and zero-point expansion.", "The strongest bonds, judged by their lengths, form separate C₁₀H₁₁O₃N₂SCl and H₂O groups, and the shortest contact between those is H–O at 1.65 Å. Between atoms other than H it is O–N at 2.69 Å.", "No moments survive from a start with parallel spins.", "The band gap is direct, at Γ. The conduction bands are as low at the zone-boundary point k = (0, 0, 0.5), to within 0.01 eV. Here k is in the reciprocal axes of the conventional cell."]}, "run_times": {"relaxation_and_ground_state": ["The learned potential PET-MAD, first guess at the structure, which DFT may not use (62 atoms): 25 s on 4 vCPUs (Intel Xeon).", "r²SCAN+rVV10 single point, 2 runs (62 atoms, 16 k-points, spin-polarised): 12 to 20 s each on 16 vCPUs (Intel Xeon).", "r²SCAN+rVV10 relaxation, 4 runs (62 atoms): from 27 s (15 k-points, 7 steps) to 50 s (16 k-points, 14 steps) on 16 vCPUs (Intel Xeon), summing to 2.2 min.", "r²SCAN+rVV10 single point with band energies, 2 runs (62 atoms, 25 k-points): 28 s (bands at 28 k-points) and 38 s (bands at 52 k-points) on 16 vCPUs (Intel Xeon).", "Together these used 64 vCPU-minutes."]}}